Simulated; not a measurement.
{"formula": "SrPtO3", "space_group": "Pnma", "property": "orbital make-up of the electronic states", "method": {"name": "r²SCAN, with Löwdin's projections of the states", "program": "our DFT code", "known_error": "In our tests on 61 crystals, our DFT code and VASP agreed within 0.05 eV on a centre and 1 point on a share nine times in ten, but another choice of orbitals often changes a share by 10 to 60% of itself, and typically moves a centre by 0.1 eV, or by 0.3 for an early metal's d and 0.7 for a metal's p."}, "notes": ["Our DFT code projects the states on free atoms' orbitals, made orthogonal by Löwdin's method, and our own script averages over energy, so counts and shares are approximate.", "A shell's centre is the mean energy of the middle 80% of its filled states, over all its element's atoms, and its marks are the means around their 10% and 90% points. Its count includes its share of the bonds, so a formally empty shell has one too.", "What a shell has below the lowest energy that is counted, as in the 2s bands of N, O and F, is left out, so its count can be short.", "Energies are from the valence-band top, and states are counted down to −12 eV. A shell may have gaps between its marks, so its centre is a mean and needn't be a level. Weight in a distant band can pull a mark far out, and the centre too.", "The shares of the highest filled and the lowest empty state are means over any states that are degenerate with them. Those within 0.3 eV can differ, since a flatter band nearby can outweigh that state.", "The rest of the states lies in shells that aren't named, such as most elements' outer s, or in no orbital, as between the atoms. Most metals' empty p shells aren't projected on, so their neighbours' counts and shares take in part of that weight.", "The empty d shell of Sr is projected on for the shares, and not for the counts.", "The d shell of Sr is wide enough to take in part of the neighbours' states, so its weight in the filled states can be too high.", "These states are calculated without spin–orbit coupling, which would split Pt 5d."], "caution": "The crystal's structure or ground state is in some doubt; see the notes after the results.", "structure": {"cell": {"a": 5.634, "b": 7.925, "c": 5.603}, "sites": [["Sr", "4c", 0.0495, 0.25, 0.4897], ["Pt", "4a", 0, 0, 0], ["O", "4c", 0.4879, 0.25, 0.586], ["O", "8d", 0.2034, 0.543, 0.702]], "relaxed_in": "r²SCAN", "starting_structure": "a calculated one from the Open Quantum Materials Database"}, "values": {"filled_shells": {"Pt 5d": {"electrons_per_atom": 7.7, "centre_eV": -3.97, "lower_mark_eV": -6.8, "upper_mark_eV": -0.6}, "O 2p": {"electrons_per_atom": 5.0, "centre_eV": -3.24, "lower_mark_eV": -6.5, "upper_mark_eV": -0.8}}, "shares_within_0.3_eV_of_the_valence_band_top_percent": {"O 2p": 54, "Pt 5d": 41, "Sr 4d": 3, "the rest": 3}, "shares_within_0.3_eV_of_the_conduction_band_bottom_percent": {"Pt 5d": 52, "O 2p": 38, "Sr 4d": 2, "the rest": 9}, "shares_of_the_highest_filled_state_percent": {"Pt 5d": 47, "O 2p": 47, "Sr 4d": 2, "the rest": 4}, "shares_of_the_lowest_empty_state_percent": {"Pt 5d": 51, "O 2p": 39, "Sr 4d": 2, "the rest": 8}}, "ground_state": {"method": "r²SCAN", "program": "our DFT code", "energy_above_hull_meV_per_atom": 59, "magnetic_order": "none"}, "notes_on_the_results": {"notes": ["The remaining notes are on the crystal's structure and ground state.", "The crystal lies 59 meV per atom above another structure of this formula, one built by analogy with a form of CaPtO₃, in space group Cmcm.", "In our tests on compounds of Rh, Ir, Pd, Pt or Au with oxygen or a halogen, so narrow a gap in r²SCAN was typically 45 to 65% narrower than HSE06's, which may itself be too wide."]}, "run_times": {"this_property": ["Our DFT code, r²SCAN single point with density of states, 2 runs (20 atoms, 100 k-points, 700-point k-mesh for the density of states): 26 to 53 s each on 16 vCPUs.", "Of these, the runs added for the analysis of the shells (methods run: r²SCAN) used 14 vCPU-minutes.", "Of these, the runs added for the analysis of the band edges (methods run: r²SCAN) used 6.9 vCPU-minutes.", "A calculation may also rest on runs that weren't added for it."]}}